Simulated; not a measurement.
{"formula": "Nb4MnRh5", "space_group": "P4/mmm", "property": "Bader charges", "method": {"name": "r²SCAN, with Bader's analysis of the density", "program": "our DFT code", "known_error": "In our tests on over 100 crystals, our DFT code's and VASP's mean charges of an element differed by 0.01 e in the median, and by about 0.3 e at most, in perchlorates, where our DFT code's match a calculation with all the electrons."}, "notes": ["Sites are numbered by element in the order of the structure's list, and are given only where an element's atoms differ by 0.05 e or more.", "A Bader charge is not an oxidation state: in a salt it's usually smaller, and in an alloy it also counts how the atoms share the space.", "Our own script averages the atoms' charges, and gives any maximum of the density on a bond between two like atoms of a non-metal or metalloid to those atoms.", "Electrons between the atoms, as in an electride, count as an atom's unless the density has a maximum there.", "The remaining notes are on the crystal's structure and ground state.", "A non-collinear magnetic order, of which none was calculated, may be lower.", "r²SCAN can give a metal moments that are too large, or that the real one lacks, and can choose the wrong order."], "caution": "The crystal's structure or ground state is in some doubt; see the notes after the results.", "structure": {"cell": {"a": 2.86, "c": 18.709}, "sites": [["Nb", "2g", 0, 0, 0.1927], ["Nb", "2g", 0, 0, 0.3975], ["Mn", "1a", 0, 0, 0], ["Rh", "1d", 0.5, 0.5, 0.5], ["Rh", "2h", 0.5, 0.5, 0.0917], ["Rh", "2h", 0.5, 0.5, 0.2951]], "relaxed_in": "r²SCAN", "starting_structure": "a calculated one from the Alexandria database"}, "values": {"mean_charges_e": {"Nb": 1.05, "Mn": 0.76, "Rh": -1.0}, "charges_of_unlike_sites_e": {"Rh1": -1.04, "Rh2": -0.93, "Rh3": -1.05}, "mean_basin_volumes_Å3": {"Nb": 13.6, "Mn": 10.7, "Rh": 17.6}}, "ground_state": {"method": "r²SCAN", "program": "our DFT code", "energy_above_hull_meV_per_atom": 11, "magnetic_order": "antiferromagnetic"}, "notes_on_the_results": {"notes": ["The remaining notes are on the crystal's structure and ground state.", "In its magnetic order, a distortion shifts atoms by up to 0.02 Å, which is averaged out in the structure that is given."]}, "run_times": {"this_property": ["Our DFT code, r²SCAN single point with Bader charges (40 atoms, 196 k-points, spin-polarised): 5.8 min on 16 vCPUs (AMD EPYC)."]}}